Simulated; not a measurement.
{"formula": "BiRhSbO6", "space_group": "P-31c", "property": "lattice thermal conductivity", "of": {"temperature_K": 300}, "method": {"name": "harmonic phonons by finite displacements in r²SCAN", "program": "Our DFT code for the forces and phonopy 4.13 for the interpolation, with our own scripts for the force constants and sums", "known_error": "In our tests of r²SCAN, 11 of 136 crystals with a measured structure had an imaginary mode, and in 7 crystals whose lowest mode was at 20i to 73i cm⁻¹, VASP's lay within 9 cm⁻¹ of it."}, "notes": ["The electrons are smeared by 0.15 eV, which weakens any anomaly that comes from the Fermi surface.", "The k-points can move a metal's low modes far: in our tests a denser mesh raised one by half in one metal, and made a large imaginary one real in another.", "The spectrum is that of this magnetic state, and weak moments that the real metal lacks could hide an instability.", "The vibrations are calculated without spin–orbit coupling, which can shift them with such heavy atoms.", "The remaining notes are on the crystal's structure and ground state.", "Without a U, r²SCAN can turn an insulating oxide or halide with moments into a metal.", "The magnetic orders were compared without spin–orbit coupling, which is strong on Rh, and can change which is lowest.", "r²SCAN can give a metal moments that are too large, or that the real one lacks, and can choose the wrong order."], "caution": "Some of these results are doubtful; see the notes after them.", "structure": {"cell": {"a": 5.246, "c": 9.858}, "sites": [["Bi", "2b", 0, 0, 0], ["Rh", "2c", "1/3", "2/3", 0.25], ["Sb", "2d", "2/3", "1/3", 0.25], ["O", "12i", 0.0007, 0.366, 0.1395]], "relaxed_in": "r²SCAN", "starting_structure": "a calculated one from the Alexandria database"}, "values": {"conductivity_W_per_m_K": null}, "ground_state": {"method": "r²SCAN", "program": "our DFT code", "energy_above_hull_meV_per_atom": 70, "magnetic_order": "ferromagnetic"}, "notes_on_the_results": {"notes": ["No conductivity was calculated, since the Boltzmann equation needs every phonon to be real.", "The imaginary modes weren't calculated again with more k-points, although too few can make one where the bands are steep.", "There are imaginary modes at 1 of the 4 wavevectors that were calculated. The lowest calculated mode is 33i cm⁻¹ at M. It has 88% of its kinetic energy on Bi. Bi moves furthest. So in r²SCAN the crystal would distort at 0 K, but that functional can invent such a mode in a magnetic metal. In our test it gave a stable ferromagnet (hcp Co) a mode of about 250i cm⁻¹ in two codes, where PBEsol has a real one at 266 cm⁻¹. The interpolation between the waves goes down to 45i cm⁻¹, which may be its own error."]}, "run_times": {"this_property": ["Our DFT code, r²SCAN single point, 48 runs (spin-polarised): from 19 s (18 atoms, 192 k-points) to 2.2 min (36 atoms, 96 k-points) on 16 vCPUs (AMD EPYC), summing to 73 min.", "phonopy, phonon spectrum and thermal properties from given force constants (18 atoms): 2 s on 4 vCPUs (AMD EPYC).", "phonopy, phonon density of states from given force constants (18 atoms): 2 s on 4 vCPUs (AMD EPYC).", "Together these used 19 vCPU-hours."]}}